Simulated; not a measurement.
{"formula": "C16H15N3O", "space_group": "P-1", "property": "electric field gradients and quadrupole couplings", "method": {"name": "r²SCAN+rVV10", "program": "dft", "known_error": "In our tests on 74 crystals, 83 quadrupole couplings of various elements lay typically 10% from the measured ones, and within 25% four times in five, though small ones can be far off."}, "notes": ["The gradients are for atoms at rest. Vzz is the tensor's principal value of largest size. A coupling is the size of eQVzz/h, for the isotope's tabulated quadrupole moment Q (Stone, IAEA, INDC(NDS)-0833, 2021). A site's number counts its element's sites in the structure's order.", "Our tests had no ²H, and no ¹⁴N in a molecule. Where water or a CH₃, NH₃ or NH₄ group turns, a measured coupling is an average, and can be far smaller.", "The remaining notes are on the crystal's structure and ground state.", "In a crystal of molecules, the gap in r²SCAN+rVV10 was typically 35 to 45% narrower than by G₀W₀ in our tests."], "values": {"sites": {"C1": {"Vzz_1e21_V_per_m2": 1.29, "asymmetry": 0.3}, "C2": {"Vzz_1e21_V_per_m2": 3.8, "asymmetry": 0.45}, "C3": {"Vzz_1e21_V_per_m2": -2.23, "asymmetry": 0.37}, "C4": {"Vzz_1e21_V_per_m2": 2.0, "asymmetry": 0.72}, "C5": {"Vzz_1e21_V_per_m2": 3.51, "asymmetry": 0.13}, "C6": {"Vzz_1e21_V_per_m2": 1.18, "asymmetry": 0.09}, "C7": {"Vzz_1e21_V_per_m2": -1.81, "asymmetry": 0.73}, "C8": {"Vzz_1e21_V_per_m2": 3.03, "asymmetry": 0.15}, "C9": {"Vzz_1e21_V_per_m2": 2.84, "asymmetry": 0.12}, "C10": {"Vzz_1e21_V_per_m2": 1.07, "asymmetry": 0.1}, "C11": {"Vzz_1e21_V_per_m2": 2.75, "asymmetry": 0.11}, "C12": {"Vzz_1e21_V_per_m2": -2.2, "asymmetry": 0.47}, "C13": {"Vzz_1e21_V_per_m2": 3.06, "asymmetry": 0.43}, "C14": {"Vzz_1e21_V_per_m2": -0.84, "asymmetry": 0.31}, "C15": {"Vzz_1e21_V_per_m2": 1.46, "asymmetry": 0.33}, "C16": {"Vzz_1e21_V_per_m2": -1.77, "asymmetry": 0.57}, "H1": {"Vzz_1e21_V_per_m2": 3.6, "asymmetry": 0.16, "isotope": "2H", "quadrupole_coupling_size_MHz": 0.249, "highest_NQR_line_MHz": 0.197}, "H2": {"Vzz_1e21_V_per_m2": 3.08, "asymmetry": 0.07, "isotope": "2H", "quadrupole_coupling_size_MHz": 0.213, "highest_NQR_line_MHz": 0.164}, "H3": {"Vzz_1e21_V_per_m2": 2.81, "asymmetry": 0.04, "isotope": "2H", "quadrupole_coupling_size_MHz": 0.194, "highest_NQR_line_MHz": 0.147}, "H4": {"Vzz_1e21_V_per_m2": 3.04, "asymmetry": 0.15, "isotope": "2H", "quadrupole_coupling_size_MHz": 0.21, "highest_NQR_line_MHz": 0.165}, "H5": {"Vzz_1e21_V_per_m2": 3.4, "asymmetry": 0.17, "isotope": "2H", "quadrupole_coupling_size_MHz": 0.235, "highest_NQR_line_MHz": 0.186}, "H6": {"Vzz_1e21_V_per_m2": 2.92, "asymmetry": 0.1, "isotope": "2H", "quadrupole_coupling_size_MHz": 0.202, "highest_NQR_line_MHz": 0.157}, "H7": {"Vzz_1e21_V_per_m2": 2.8, "asymmetry": 0.07, "isotope": "2H", "quadrupole_coupling_size_MHz": 0.194, "highest_NQR_line_MHz": 0.149}, "H8": {"Vzz_1e21_V_per_m2": 3.0, "asymmetry": 0.07, "isotope": "2H", "quadrupole_coupling_size_MHz": 0.208, "highest_NQR_line_MHz": 0.159}, "H9": {"Vzz_1e21_V_per_m2": 2.97, "asymmetry": 0.06, "isotope": "2H", "quadrupole_coupling_size_MHz": 0.205, "highest_NQR_line_MHz": 0.157}, "H10": {"Vzz_1e21_V_per_m2": 3.09, "asymmetry": 0.17, "isotope": "2H", "quadrupole_coupling_size_MHz": 0.213, "highest_NQR_line_MHz": 0.169}, "H11": {"Vzz_1e21_V_per_m2": 2.94, "asymmetry": 0.1, "isotope": "2H", "quadrupole_coupling_size_MHz": 0.203, "highest_NQR_line_MHz": 0.158}, "H12": {"Vzz_1e21_V_per_m2": 2.85, "asymmetry": 0.06, "isotope": "2H", "quadrupole_coupling_size_MHz": 0.197, "highest_NQR_line_MHz": 0.151}, "H13": {"Vzz_1e21_V_per_m2": 3.04, "asymmetry": 0.07, "isotope": "2H", "quadrupole_coupling_size_MHz": 0.21, "highest_NQR_line_MHz": 0.162}, "H14": {"Vzz_1e21_V_per_m2": 2.86, "asymmetry": 0.06, "isotope": "2H", "quadrupole_coupling_size_MHz": 0.197, "highest_NQR_line_MHz": 0.151}, "H15": {"Vzz_1e21_V_per_m2": 2.56, "asymmetry": 0.01, "isotope": "2H", "quadrupole_coupling_size_MHz": 0.177, "highest_NQR_line_MHz": 0.133}, "O": {"Vzz_1e21_V_per_m2": -13.8, "asymmetry": 0.52, "isotope": "17O", "quadrupole_coupling_size_MHz": 8.56, "highest_NQR_line_MHz": 2.45}, "N1": {"Vzz_1e21_V_per_m2": -6.78, "asymmetry": 0.19, "Vzz_axis": "at 87° to the line to its nearest atom, an H", "isotope": "14N", "quadrupole_coupling_size_MHz": 3.35, "highest_NQR_line_MHz": 2.68}, "N2": {"Vzz_1e21_V_per_m2": -4.6, "asymmetry": 0.37, "Vzz_axis": "at 89° to the line to its nearest atom, an H", "isotope": "14N", "quadrupole_coupling_size_MHz": 2.27, "highest_NQR_line_MHz": 1.91}, "N3": {"Vzz_1e21_V_per_m2": -4.67, "asymmetry": 0.35, "Vzz_axis": "at 89° to the line to its nearest atom, an H", "isotope": "14N", "quadrupole_coupling_size_MHz": 2.31, "highest_NQR_line_MHz": 1.93}}}, "structure": {"cell": {"a": 8.2, "b": 9.401, "c": 9.551, "alpha": 80.41, "beta": 66.36, "gamma": 74.91}, "sites": [["C", "2i", 0.0022, 0.1478, 0.3615], ["C", "2i", 0.0168, 0.2639, 0.7953], ["C", "2i", 0.0465, 0.7085, 0.692], ["C", "2i", 0.159, 0.1322, 0.8047], ["C", "2i", 0.1803, 0.0883, 0.9445], ["C", "2i", 0.1953, 0.1126, 0.3136], ["C", "2i", 0.2581, 0.2365, 0.2328], ["C", "2i", 0.2682, 0.0487, 0.6788], ["C", "2i", 0.3071, 0.9614, 0.9577], ["C", "2i", 0.3738, 0.4637, 0.3457], ["C", "2i", 0.3922, 0.9213, 0.6933], ["C", "2i", 0.3868, 0.4313, 0.7947], ["C", "2i", 0.4132, 0.8763, 0.8328], ["C", "2i", 0.4482, 0.2626, 0.1536], ["C", "2i", 0.4634, 0.5767, 0.3405], ["C", "2i", 0.4716, 0.3919, 0.2119], ["H", "2i", 0.0079, 0.2067, 0.5979], ["H", "2i", 0.09, 0.9239, 0.5745], ["H", "2i", 0.0947, 0.1523, 0.0428], ["H", "2i", 0.1101, 0.448, 0.1798], ["H", "2i", 0.1443, 0.6356, 0.3234], ["H", "2i", 0.1776, 0.6397, 0.6834], ["H", "2i", 0.2574, 0.0832, 0.5682], ["H", "2i", 0.2802, 0.0077, 0.3311], ["H", "2i", 0.2543, 0.4353, 0.4376], ["H", "2i", 0.278, 0.5829, 0.9669], ["H", "2i", 0.2817, 0.3682, 0.843], ["H", "2i", 0.3227, 0.9277, 0.0668], ["H", "2i", 0.4239, 0.6533, 0.4267], ["H", "2i", 0.4731, 0.8547, 0.5961], ["H", "2i", 0.4744, 0.2882, 0.0309], ["O", "2i", 0.0506, 0.6441, 0.1055], ["N", "2i", 0.0373, 0.7189, 0.3226], ["N", "2i", 0.1093, 0.3434, 0.2306], ["N", "2i", 0.3841, 0.5432, 0.8711]], "relaxed_in": "r²SCAN+rVV10", "starting_structure": "a measured one from the Crystallography Open Database"}, "ground_state": {"method": "r²SCAN+rVV10", "program": "dft", "energy_above_hull_meV_per_atom": 170, "magnetic_order": "none"}, "notes_on_the_results": {"notes": ["By Löwdin's projections, N1's p orbital along the axis of Vzz holds 1.64 electrons, and the two across it 1.29 each on average; N2's p orbital along the axis of Vzz holds 1.51 electrons, and the two across it 1.25 each on average; N3's p orbital along the axis of Vzz holds 1.51 electrons, and the two across it 1.25 each on average. These counts move charge from anions to cations, so they compare only between sites with like neighbours, and to about 0.03 electron. In our tests such counts followed large changes of a gradient, but not always those of about 10%."]}, "run_times": {"this_property": ["r²SCAN+rVV10 single point with electric field gradients (70 atoms, 75 k-points): 27 s on 16 vCPUs (AMD EPYC).", "r²SCAN+rVV10 single point (70 atoms, 75 k-points): 41 s on 16 vCPUs (AMD EPYC).", "Together these used 18 vCPU-minutes."]}}